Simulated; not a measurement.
{"formula": "WO3", "space_group": "P2_1/c", "property": "point defect", "of": {"defect": "interstitial Al"}, "method": {"name": "HSE06 supercell at one k-point, with the atoms relaxed from where r²SCAN left them after a search in PBEsol, and corrected for its size, with r²SCAN's changes of energy in a larger supercell of 160 atoms", "program": "VASP 6.6.1, with our DFT code for the band gap and the permittivities, and pydefect 0.10.1 for the correction", "known_error": "This sort of defect wasn't checked systematically, but donors' levels deeper than 0.1 eV were 0.3 eV from measured ones on average, and anion vacancies' 0.5 eV; those tests had no larger supercell and no relaxation in the hybrid. This method failed a later check on impurities of many sorts, though it would have passed without the cases in Ge. It missed 11 of 52 measured levels, and we allowed at most a fifth. With each missed one put at a band edge, it was off by 17% of the gap on average, and a guess of mid-gap by 24%. That leaves out 54 more, which it hadn't settled or hadn't been run for. Of the 33 in hosts other than Ge it missed 2, and was off by 9%, against that guess's 24%."}, "notes": ["Charges from +3 to +1 were calculated, in a supercell of 64 atoms whose images lie 10.4 Å apart. There, at one mean-value k-point, away from Γ, VASP relaxed 14 defect structures with PBEsol, and then, with r²SCAN, the best at each charge that the defect held. A relaxation stops, often at its first step in the second functional, once it is predicted to gain under 4 meV more in the first or 8 meV in the second, and that gain is counted. One that runs out of steps may have up to 50 meV left. The size correction (after Kumagai and Oba) uses a static permittivity of 10 to 60 by axis.", "Each charge's spin was chosen at a k-point that splits degenerate levels, and in PBEsol unless another came close there, so a higher one may be the true one. Only its likeliest places were calculated, so a lower one may have been missed. Only the nearest neighbours are listed, so longer bonds may be left out.", "In such a compound of W, HSE06's gap may be too wide as well as too narrow, and the levels' depths err with it.", "The remaining notes are on the crystal's structure and ground state.", "The gap in r²SCAN is typically 20 to 30% too narrow, by our tests."], "caution": "Some of these results are doubtful; see the notes after them.", "structure": {"cell": {"a": 5.285, "b": 5.193, "c": 7.742, "beta": 91.37}, "sites": [["W", "4e", 0.2458, 0.2351, 0.2139], ["O", "4e", 0.0395, 0.5372, 0.2827], ["O", "4e", 0.2482, 0.1849, 0.4941], ["O", "4e", 0.4687, 0.5315, 0.7173]], "relaxed_in": "r²SCAN", "starting_structure": "a calculated one from the Materials Project"}, "values": {"host_band_gap_eV": 3.07, "stable_charges": null, "transition_levels": [{"charges": "+3/+2", "above_valence_band_eV": null, "below_conduction_band_eV": null}, {"charges": "+2/+1", "above_valence_band_eV": null, "below_conduction_band_eV": null}, {"charges": "+1/0", "above_valence_band_eV": null, "below_conduction_band_eV": null}]}, "ground_state": {"method": "r²SCAN", "program": "our DFT code", "energy_above_hull_meV_per_atom": 0, "magnetic_order": "none"}, "notes_on_the_results": {"notes": ["VASP then relaxed the perfect cell and two of the defect's structures in HSE06, on the same lattice. The perfect cell's atoms moved by up to 0.06 Å, which gained 0.15 eV, and the defect's structures were given the same moves beforehand. The valence-band top is the perfect cell's highest level, moved by r²SCAN's step from its k-point to the true top. The gap of 3.07 eV is HSE06's by our DFT code on r²SCAN's structure, less the 0.02 eV by which relaxing narrowed it at the cell's k-point. These values leave out spin–orbit coupling, which narrows the ground state's gap by 0.02 eV.", "A carrier is widely spread in the hybrid. In so small a cell its exchange with itself and the size correction then make its level too deep, so that isn't settled.", "With r²SCAN, VASP also relaxed the states that are stable or nearly so in a larger supercell, of 160 atoms whose images lie 13.9 Å apart, and corrected them likewise. That changed their energies by +0.21 eV at +3. HSE06 wasn't run in that cell, and its energies at those charges are given the same changes.", "As the Fermi level rises through the gap, the defect's charge seems to go from +3 to +2, then +1, then 0. (+3/+2) isn't settled, and came out 2.58 eV above the valence-band top and 0.48 eV below the conduction-band bottom. (+2/+1) isn't settled: at a charge of +1, a further electron may well be held like the one before it, but this method can't show by how much. (+1/0) isn't settled: at a charge of +1, a further electron may well be held like the one before it, but this method can't show by how much. It isn't known whether the defect can turn negative.", "Counting from the valence-band top, the study from r²SCAN's energies, in HSE06's gap of 3.09 eV on r²SCAN's structure, has (+3/+2) shallow, about 0.14 eV from the conduction-band bottom by a hydrogen-like model; (+2/+1) shallow, about 0.064 eV from the conduction-band bottom by a hydrogen-like model; (+1/0) shallow, about 0.016 eV from the conduction-band bottom by a hydrogen-like model.", "At a charge of +3, it has 6 O at 1.92 to 2.09 Å. At a charge of +2, with one unpaired electron and 80% of the atoms' spin on seven W, it has 6 O at 1.92 to 2.08 Å.", "The defect's own relaxation in HSE06 gained 0.08 eV at +3 and 0.18 eV at +2. At a charge of +2 a carrier has a wide orbital, which in so small a cell gains up to 0.15 eV too much by exchange with itself, so it may be bound that much less.", "The following capture's numbers are only for information, and aren't settled, since its level isn't. At a charge of +2 the defect can capture a hole from the valence-band top, which frees 2.58 eV. The atoms then move, by 3.3 amu^½ Å in mass-weighted distance, and give 0.52 eV to phonons, so the emission peaks at 2.06 eV. Of that relaxation, 0.23 eV is the correction for the cell's size, mostly for the ions' polarisation beyond it. The motion and its forces are only those within the cell. By the forces that set off that motion, the phonons' mean energy is 48 meV, and so the Huang–Rhys factor is 11. That makes the band 0.37 eV wide at half its height in the cold, and 0.44 eV at 300 K. The two states' parabolas cross 2.0 eV up, which is the classical barrier to capture without light. Any error in HSE06's gap passes into these energies.", "This defect has settled charges or levels only in r²SCAN, so no other functional confirms them."]}, "run_times": {"this_property": ["Our DFT code, r²SCAN single point (16 atoms, 48 k-points): 5 s on 4 vCPUs (AMD EPYC).", "Our DFT code, HSE06 single point with band energies (16 atoms, 48 k-points, bands at 4 k-points): 72 s on 16 vCPUs (Intel Xeon).", "Our DFT code, r²SCAN single point with band energies (16 atoms, 96 k-points, bands at 4 k-points): 7 s on 4 vCPUs (AMD EPYC).", "Our DFT code, r²SCAN DFPT Γ-point phonons, permittivity and Born charges with their ground state (16 atoms, 72 k-points, further k-points of its own for the field's response): 84 s on 16 vCPUs (Intel Xeon).", "pydefect, finite-size charge corrections, 23 runs: 2 to 4 s each on 4 vCPUs (AMD EPYC), summing to 71 s.", "Its runs, timed or not, include those on the perfect crystal, and the semilocal search for the defect's structures."]}}